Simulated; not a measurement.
{"formula": "AgSO3", "space_group": "P2_1/c", "property": "spin–orbit splittings at the band edges", "method": {"name": "r²SCAN with spin–orbit coupling", "program": "dft", "known_error": "In our tests on 11 semiconductors with no atom heavier than tellurium, r²SCAN's split-off energies were typically 5% under the measured ones (in Carrier and Wei, arXiv:cond-mat/0403409), while its gaps are usually too narrow, and its spin splittings have had only one test against measurement (Sakano et al., arXiv:1205.3005)."}, "notes": ["The bands, and so the gap, were made self-consistent with spin–orbit coupling, with no atom moved.", "The crystal has an inversion, which with time reversal keeps every level twofold, so no band's spins are split.", "Coordinates of k are in the reciprocal axes of the conventional cell.", "The remaining notes are on the crystal's structure and ground state.", "r²SCAN puts Cu's and Ag's filled d levels too high, so such a compound's gap is typically 0.8 to 1.5 eV too narrow, and can close."], "structure": {"cell": {"a": 5.707, "b": 6.04, "c": 10.19, "beta": 119.96}, "sites": [["Ag", "4e", 0.1984, 0.1162, 0.2559], ["S", "4e", 0.1527, 0.6215, 0.0663], ["O", "4e", 0.0068, 0.7798, 0.1092], ["O", "4e", 0.2373, 0.7116, 0.9638], ["O", "4e", 0.3629, 0.4958, 0.1937]], "relaxed_in": "r²SCAN", "starting_structure": "a calculated one from the Alexandria database"}, "values": {"r²SCAN_gap_without_the_coupling_eV": 3.47, "r²SCAN_gap_with_the_coupling_eV": 3.42, "valence_top_at": "near k = (0.17, 0, −0.5)", "conduction_bottom_at": "near k = (0, 0.12, 0)", "valence_spin_splitting_meV": 0, "valence_spin_splitting_coefficient_α_eV_Å": 0, "conduction_spin_splitting_meV": 0, "conduction_spin_splitting_coefficient_α_eV_Å": 0}, "ground_state": {"method": "r²SCAN", "program": "dft", "energy_above_hull_meV_per_atom": 62, "magnetic_order": "none"}, "notes_on_the_results": {"notes": ["Without the coupling, neither edge is a threefold level that lies clear of the other bands, so no split-off energy is given."]}, "run_times": {"this_property": ["r²SCAN+SOC single point with band energies (20 atoms, 36 k-points, with a search for the band edges over many further k-points): 15 s on 16 vCPUs (AMD EPYC)."]}}